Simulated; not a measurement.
{"formula": "Cd3SeS2", "space_group": "Fdd2", "property": "refractive index and optical absorption", "method": {"name": "r²SCAN+rVV10 by independent particles, moved to HSE06's gap, without excitons, local fields, phonons or spin–orbit coupling", "program": "dft", "known_error": "In our tests on 54 crystals with direct gaps over 1.2 eV, it missed the refractive index measured below the gap by 3% on average, while Abbe numbers were about a quarter too high, and absorption near the edge was often only half the measured."}, "notes": ["The onsets share the error of HSE06's gap. In our tests on 150 semiconductors to which it gave 1 to 4 eV, HSE06 missed the measured gap by 0.3 eV on average, and was up to about 1 eV too narrow in ionic ones.", "The remaining notes are on the crystal's structure and ground state.", "The gap in r²SCAN+rVV10 is typically 20 to 30% too narrow, by our tests."], "values": {"refractive_index_at_long_wavelengths": 2.36, "electronic_permittivity": 5.58, "refractive_index_at_589_nm": 2.63, "refractive_index_at_589_nm_by_polarisation": {"along a": 2.62, "along b": 2.63, "along c": 2.62}, "birefringence_at_long_wavelengths": 0.001, "birefringence_at_589_nm": 0.009, "abbe_number": null, "onset_of_direct_absorption_at_1_per_μm_eV": 1.92, "onset_above_band_gap_eV": 0.03, "onset_of_direct_absorption_at_10_per_μm_eV": 3.18, "direct_absorption_at_589_nm_per_μm": 3.6, "efficiency_of_an_ideal_solar_cell_0.5_μm_thick_by_direct_absorption_percent": 23.9}, "structure": {"cell": {"a": 8.391, "b": 25.18, "c": 11.857}, "sites": [["Cd", "16b", 0.0003, 0.2462, 0], ["Cd", "16b", 0.007, 0.0815, 0.5045], ["Cd", "16b", 0.0073, 0.4174, 0.5066], ["Se", "16b", 0.0007, 0.3317, 0.1283], ["S", "8a", 0, 0, 0.1292], ["S", "8a", 0, 0, 0.6293], ["S", "16b", 0.0004, 0.1656, 0.1284]], "relaxed_in": "r²SCAN+rVV10", "starting_structure": "a calculated one from the Alexandria database"}, "ground_state": {"method": "r²SCAN+rVV10", "program": "dft", "energy_above_hull_meV_per_atom": 5, "magnetic_order": "none"}, "notes_on_the_results": {"notes": ["Every transition is moved up by 0.57 eV, which makes the least direct gap 1.89 eV, as in HSE06. That is also its band gap.", "The transition across r²SCAN+rVV10's least direct gap, at Γ, is allowed: its Kane energy 2|p|²/m is 8.94 eV, as a mean over polarisations (8.9 along a, 9.1 along b and 8.8 along c). That is summed over the 3 transitions within about 0.03 eV of the lowest.", "The polarisations' onsets lie close together: their spread, from where one reaches 1 per μm to where all do, is 0.02 eV.", "Up to 9 eV, the mean ε₂, smoothed, has peaks of 5.2 at 4.7 eV, 9.1 at 6.4 eV and 7.6 at 8.4 eV.", "Light of 589 nm lies above the direct gap, so the index there is the real part of a complex one, which we haven't tested and which can change fast with the wavelength. The mean index doesn't rise from 656 nm to 486, where it is 2.63 and 2.58, so it has no Abbe number.", "Sunlight (AM1.5G) offers 17.1 mA/cm² above the band gap of 1.89 eV, of which a film 500 nm thick on a mirror, with no reflection at its front, absorbs 16.3. With only the radiative loss of a perfect absorber with that gap, a film's efficiency would be 23.9%."]}, "run_times": {"this_property": ["HSE06 single point with band energies (24 atoms, 32 k-points, bands at 1 k-point): 1.7 min on 32 vCPUs (AMD EPYC).", "r²SCAN+rVV10 single point with independent-particle optics, 2 runs (24 atoms, 32 k-points): 47 s (1 k-point for the optics, 37 empty bands) and 7.1 min (113 empty bands) on 16 vCPUs (AMD EPYC).", "Together these used 3.0 vCPU-hours."]}}